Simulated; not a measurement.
{"material": "amorphous In₆₀Sn₄₀ oxide", "nominal_atomic_percent": {"In": 22.22, "O": 62.96, "Sn": 14.81}, "how_its_cells_were_made": "The learned potential PET-MAD-S 1.6 cooled 6 melts of about 99 atoms (starting temperature 3400 to 4000 K) at 76 to 250 K/ps, with its pressure corrected to DFT's, to 45% of their starting temperature, and then to 300 K in a few ps. VASP, in r²SCAN+rVV10 without spin, then relaxed each glass's atoms and volume at 0 K. Springs kept the hot anions from pairing. So fast a quench leaves more disorder than a real glass has, and the composition may really crystallise or unmix.", "cell": "Number 6 of 6. One cell's values scatter about the glass's.", "atoms_in_the_cell": {"In": 22, "O": 61, "Sn": 14}, "structure": {"method": "A learned potential's quench, last relaxed in r²SCAN+rVV10 by our DFT code.", "cubic_cell_side_angstrom": 10.764, "positions_angstrom": {"In": [[10.64, 3.09, 0.48], [6.27, 5.87, 7.58], [2.76, 1.1, 9.58], [5.51, 9.63, 7.86], [0.99, 4.76, 3.1], [8.35, 4.54, 9.34], [2.92, 1.92, 1.9], [5.22, 7.05, 10.13], [8.2, 7.89, 9.91], [6.0, 2.49, 0.64], [3.35, 4.7, 6.98], [7.85, 0.19, 2.59], [9.93, 7.97, 2.98], [8.26, 0.75, 5.94], [8.14, 0.93, 9.71], [5.21, 10.65, 4.48], [4.95, 9.87, 0.99], [0.16, 1.85, 3.93], [3.34, 4.29, 10.2], [7.86, 8.34, 6.05], [6.83, 7.62, 2.57], [0.71, 7.29, 5.83]], "O": [[4.62, 1.41, 6.06], [1.9, 2.55, 0.12], [1.03, 8.81, 7.37], [0.3, 5.32, 7.11], [6.82, 2.95, 9.45], [6.67, 1.24, 4.07], [10.15, 3.13, 5.73], [5.32, 4.11, 6.71], [3.37, 10.64, 7.89], [7.06, 8.23, 8.15], [9.4, 9.83, 6.42], [0.45, 8.17, 1.19], [4.26, 3.6, 1.24], [3.58, 9.29, 4.89], [3.99, 2.64, 8.8], [1.37, 10.18, 9.76], [9.57, 6.41, 9.56], [1.94, 7.24, 9.65], [10.11, 3.56, 2.56], [2.7, 6.31, 5.78], [1.13, 1.24, 7.77], [10.36, 3.72, 9.15], [2.53, 6.01, 2.75], [6.34, 0.59, 8.55], [2.0, 4.4, 8.62], [6.12, 6.95, 5.84], [9.16, 9.58, 1.72], [10.61, 5.9, 4.34], [7.9, 4.61, 4.36], [9.92, 1.16, 0.16], [8.8, 6.54, 1.98], [4.4, 5.64, 8.73], [6.37, 5.64, 1.84], [4.31, 8.97, 9.82], [6.94, 6.05, 9.62], [4.88, 7.09, 3.46], [8.14, 8.41, 3.98], [6.99, 0.66, 0.69], [9.26, 1.21, 7.97], [7.17, 2.46, 6.31], [1.1, 0.27, 2.11], [3.89, 6.14, 0.64], [0.91, 8.46, 4.05], [3.1, 8.84, 1.74], [9.24, 0.77, 4.06], [4.68, 4.06, 4.07], [9.4, 7.04, 6.26], [2.19, 3.09, 6.27], [6.94, 3.09, 2.43], [1.5, 0.43, 4.93], [3.71, 0.47, 3.12], [8.06, 4.82, 7.31], [6.52, 10.0, 6.0], [9.45, 9.63, 9.64], [6.54, 8.31, 0.48], [1.16, 5.26, 0.44], [4.21, 0.97, 0.39], [6.07, 9.68, 2.75], [4.1, 8.11, 7.32], [8.65, 3.85, 0.46], [1.84, 2.92, 3.34]], "Sn": [[2.23, 9.84, 3.39], [2.14, 7.14, 1.04], [8.21, 4.65, 2.25], [4.51, 5.31, 2.53], [2.64, 8.8, 8.59], [0.49, 3.2, 7.42], [6.39, 3.19, 4.53], [10.51, 10.34, 7.99], [9.32, 5.08, 5.78], [2.69, 1.12, 6.34], [10.74, 10.12, 0.61], [4.27, 7.48, 5.33], [5.71, 2.36, 7.74], [0.58, 5.73, 9.23]]}}, "density": {"method": "The volume that VASP's r²SCAN+rVV10 gave after the learned potential's quench.", "known_error": "It was 4% from the measured density (root mean square) in 45 oxide glasses and dense films.", "g_per_cm3": 6.88}, "thermal_conductivity": {"method": "Calculated by the harmonic theory of Allen and Feldman, in r²SCAN+rVV10 without spin, by our plane-wave PAW DFT code. That relaxed the cell's atoms again at its volume, to 0.003 eV/Å, and found its force constants by perturbation theory, at 500 eV and Γ. They were interpolated to 4×4×4 wavevectors, with the long-ranged forces of the Born charges. A mode's diffusivity sums its couplings to the others by the heat flux, and we gave that sum's delta function a Gaussian's standard deviation of 1.1 meV, which is four spacings of the lower half of the modes. The modes have Bose–Einstein statistics, and the structure is frozen at every temperature. Anharmonicity, the long free paths of sound waves, any electrons' heat and a film's interfaces are left out.", "known_error": "It usually reads low, and it failed its check on films. For about 55 bulk oxide glasses at room temperature, it gave a median 0.8 of the measured value, and 0.65 to 1.1 for eight in ten. About a quarter of those were measured as diffusivities, which we multiplied by our own heat capacities. For 19 oxide and nitride films the median was 0.8 too, but that range was 0.5 to 1.6, and it predicted the changes between one laboratory's films no better than assuming none. In–Zn and In–Ga–Zn oxides read 0.45 to 0.75, and no oxide of Hf or Zr could be checked. Other temperatures are nearly unchecked, and the cold values can be much lower still, as Si₃N₄'s was at 100 K.", "cautions": ["Some of these results are doubtful; see the notes after them."], "at_300_k_w_per_m_k": 0.787, "along_x_y_and_z_at_300_k_w_per_m_k": [0.846, 0.768, 0.748], "by_temperature_w_per_m_k": {"100 K": 0.431, "150 K": 0.573, "200 K": 0.672, "250 K": 0.74, "300 K": 0.787, "400 K": 0.845, "500 K": 0.876, "600 K": 0.894}, "notes_on_the_results": {"cautions": ["In this cell, some interpolated modes away from Γ are imaginary, and are left out."]}}, "dielectric_response": {"method": "Perturbation theory in r²SCAN+rVV10 by our DFT code, on a shifted 2×2×2 mesh, with the ions' part from the harmonic modes at Γ. One soft mode can dominate that part in a cell.", "known_error": "These weren't themselves checked against measurements. In 356 oxide cells both constants were a median 2% above those of a method in VASP, whose static constant erred by about 25% against measured oxides. That one was 1.6 to 1.8 times too high for five of nine films with much La or Zr, and only 0.4 to 0.6 of the four highest measured constants, those of Nb₂O₅, SrTa₂O₆, LaLuO₃ and a bismuth borate.", "electronic_dielectric_constant": 4.47, "static_dielectric_constant": 26.9, "mean_born_charges_e": {"In": 3.33, "O": -2.14, "Sn": 4.09}}, "notes_on_the_results": {"remarks": ["2 of the 6 melts showed Bragg peaks at first, and ended amorphous only when cooled again, faster."]}, "run_times": ["r²SCAN+rVV10 relaxation, perturbation theory with a field and Allen–Feldman sums in our DFT code (97 atoms): 607 s on 16 vCPUs (AMD EPYC)."]}